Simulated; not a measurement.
{"formula": "TaFeGe", "space_group": "P-62m", "property": "magnetic ground state among collinear orders", "method": {"name": "r²SCAN", "program": "dft", "known_error": "On metals of V to Ni other than oxides and halides in our tests, it told rightly whether a magnet has a net moment or is an antiferromagnet in 82 of 96, made strong magnets' net moments 14% too large on average, and gave moments to 13 of 22 that have no magnetic order. Its competing phases and elements may have used any of our builds. Put on one zero, their energies agreed within 0.13 meV per atom in nine of ten, but about one magnetic run in fifty ended in another state."}, "notes": ["The moments are spins alone, and a site's is that within a sphere whose radius is about 0.4 of its atom's shortest bond.", "The values with spin–orbit coupling rest on a further run, with no atom moved and the spins started along c. All the others leave it out.", "Plain r²SCAN's moments in the antiferromagnetic metals that we tested were about right where the measured ones are large, but 1 to 2 μB too high where those are about 2 μB or less. Plain r²SCAN also gives moments, small or large, to many metals that have no magnetic order."], "caution": "Some of these results are doubtful; see the notes after them.", "values": {"magnetic_order": "antiferromagnetic", "kind_of_order_is_decided_in_this_method": true, "net_moment_μB_per_formula_unit": 0.0, "site_moments_μB": {"Fe": [2.28, -2.28, 2.19, -2.19]}, "with_spin_orbit": {"sizes_of_spin_moments_μB": {"Fe": 2.26}}, "without_it_on_the_same_k_points": {"sizes_of_spin_moments_μB": {"Fe": 2.26}}, "list_of_orders": [{"order": "the ground state's order (spins opposed in none of the Fe–Fe pairs at 2.87 Å, none at 3.53 Å and 2/3 at 4.27 Å)", "energy_meV_per_magnetic_atom": -112}, {"order": "spins opposed in 2/3 of the Fe–Fe pairs at 2.87 Å, none at 3.53 Å and 2/3 at 4.27 Å", "energy_meV_per_magnetic_atom": -92}, {"order": "spins opposed in none of the Fe–Fe pairs at 2.87 Å, all at 3.53 Å and none at 4.27 Å", "energy_meV_per_magnetic_atom": -91}, {"order": "spins opposed in 2/3 of the Fe–Fe pairs at 2.87 Å, all at 3.53 Å and 2/3 at 4.27 Å", "energy_meV_per_magnetic_atom": -54}, {"order": "parallel spins", "energy_meV_per_magnetic_atom": 0}]}, "structure": {"cell": {"a": 6.51, "c": 3.533}, "sites": [["Ta", "3f", 0.4092, 0, 0], ["Fe", "3g", 0.7454, 0, 0.5], ["Ge", "1a", 0, 0, 0], ["Ge", "2d", "1/3", "2/3", 0.5]], "relaxed_in": "r²SCAN", "starting_structure": "a calculated one from the Alexandria database"}, "ground_state": {"method": "r²SCAN", "program": "dft", "energy_above_hull_meV_per_atom": 0}, "notes_on_the_results": {"notes": ["By their coarse meshes of k-points, the list's energies can be several meV off.", "Spins are parallel out to 3.53 Å, and opposed in 2/3 of the Fe–Fe pairs at 4.27 Å and in none at 4.55 Å. The spins form (100) layers 1.4 to 2.8 Å apart, three up and three down.", "This is the lowest state found from 22 collinear starts. The list's distances and energies, per Fe, are from rougher runs with fewer k-points, on one structure close to the final one. With the two compared states relaxed and with the full k-points, this state lies 103 meV per Fe below parallel spins. The list leaves out further states, from −46 up.", "By our own fit to the orders' energies, the couplings compete. So a non-collinear order, which this search leaves out, is likely to be lower.", "In its magnetic order, a distortion shifts atoms by up to 0.03 Å, which is averaged out in the structure that is given."]}}